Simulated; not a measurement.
{"formula": "ZrB2", "space_group": "P6/mmm", "property": "the elastic constants, and the bulk, shear and Young's moduli, in HSE06+D3", "method": {"name": "small strains in HSE06, starting from the crystal as relaxed in HSE06+D3", "program": "dft", "run_in": "HSE06+D3", "as_run": ["The DFT code strained the relaxed crystal in HSE06+D3. Its stresses are corrected for a coarse k-mesh by runs of r²SCAN+rVV10. r²SCAN has next to no gap there, so that correction is rough."], "in_general": "The crystal is relaxed in HSE06, with D3 dispersion if its ground state is in HSE06+D3 or has layers, chains or molecules, and strained slightly along each independent direction, in its magnetic order. Each cell's atoms are relaxed on a coarse k-mesh, and r²SCAN's change of stress on a fine one corrects for that, except in magnetic, correlated or nearly gapless insulators. The moduli are Hill's means at 0 K. The DFT code relaxes the crystal and each strained cell's atoms, and gives the stresses. Our own scripts combine them and fit the constants."}, "caution": "Some of these results are doubtful; see the notes after them.", "values": {"bulk_modulus_in_HSE06+D3_in_GPa": 268, "shear_modulus_in_HSE06+D3_in_GPa": 275, "Young's_modulus_in_HSE06+D3_in_GPa": 614}, "structure": {"cell": {"a": 3.126, "c": 3.483}, "sites": [["Zr", "1a", 0, 0, 0], ["B", "2d", "1/3", "2/3", 0.5]], "relaxed_in": "HSE06+D3", "starting_structure": "a measured one from the Crystallography Open Database"}, "notes_on_the_results": {"notes": ["The DFT code strained the relaxed crystal in HSE06+D3. Its stresses are corrected for a coarse k-mesh by runs of r²SCAN+rVV10. r²SCAN has next to no gap there, so that correction is rough.", "Elastic constants in GPa (atoms relaxed under strains of about 2%, x along a and y in the plane of a and b): C₁₁ = 648, C₁₂ = 51.4, C₁₃ = 130, C₃₃ = 501, C₄₄ = 300.", "A polycrystal, by Hill's mean: bulk modulus 268 GPa, shear modulus 275 GPa, Young's modulus 614 GPa, Poisson's ratio 0.12.", "With 1,210 k-points on the coarse mesh in place of 900, the bulk and shear moduli are 268 and 274 GPa, and single strains' stiffnesses move by up to 1%.", "Held at the hybrid's lattice and not its own, and with its atoms relaxed, r²SCAN+rVV10 gives a bulk modulus of 288 GPa and a shear modulus of 267 GPa."], "on_the_method": {"caveats": ["With 1,210 k-points on the coarse mesh in place of 900, the bulk and shear moduli are 268 and 274 GPa, and single strains' stiffnesses move by up to 1%."]}}, "run_times": {"this_calculation": ["r²SCAN+rVV10 relaxation in a fixed cell for the elastic constants, 5 runs (3 atoms, 12,096 k-points): from 5 s (1 step) to 40 s (3 steps) on 16 vCPUs, summing to 84 s.", "HSE06+D3 relaxation in a fixed cell for the elastic constants, 4 runs (3 atoms, 900 k-points): from 14 s (1 step) to 3.8 min (3 steps) on 16 vCPUs, summing to 6.0 min.", "r²SCAN+rVV10 single point for the elastic constants, 10 runs (3 atoms): from 1 s (1,210 k-points) to 6 s (12,096 k-points) on 4 vCPUs (AMD EPYC), summing to 32 s.", "r²SCAN+rVV10 single point for the elastic constants, 2 runs (3 atoms, 12,096 k-points): 13 to 14 s each on 16 vCPUs (AMD EPYC).", "HSE06+D3 single point for the elastic constants, 4 runs (3 atoms, 1,210 k-points): 18 to 54 s each on 16 vCPUs, summing to 2.4 min.", "Together these used 2.8 vCPU-hours."]}}